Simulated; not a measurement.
{"formula": "Ba3PuNb2O9", "space_group": "P-3m1", "property": "altermagnetism and spin splitting", "method": {"name": "r²SCAN+U (U = 1 eV on Pu)", "program": "dft", "known_error": "Its classing of a given order agreed with a second analysis for all 137 antiferromagnets in our tests, so it is as sure as the calculated order and structure."}, "notes": ["These values belong to the calculated collinear order, which may well not be the real one, and another order would have others.", "The values leave out spin–orbit coupling.", "The remaining notes are on the crystal's structure and ground state.", "The moments on plutonium are the spins alone, without the orbital moment, which opposes the spin and is usually as large or larger. The real moments on plutonium, and their order, may be quite different, or they may vanish. With five 5f electrons plutonium's real moment is about 1 μB at most, and with six it is zero, so a larger spin here doesn't mean a larger real moment.", "r²SCAN+U can choose the wrong magnetic order, or give one to a crystal that really has none."], "caution": "The crystal's structure or ground state is in some doubt; see the notes after the results.", "structure": {"cell": {"a": 5.931, "c": 7.468}, "sites": [["Ba", "1a", 0, 0, 0], ["Ba", "2d", "1/3", "2/3", 0.3157], ["Pu", "1b", 0, 0, 0.5], ["Nb", "2d", "1/3", "2/3", 0.8395], ["O", "3e", 0.5, 0, 0], ["O", "6i", 0.1749, 0.8251, 0.6912]], "relaxed_in": "r²SCAN+U (U = 1 eV on Pu)", "starting_structure": "a calculated one from the Alexandria database"}, "values": {"is_altermagnet": false, "largest_spin_moment_within_a_sphere_μB": 4.24}, "ground_state": {"method": "r²SCAN+U", "program": "dft", "energy_above_hull_meV_per_atom": 21, "magnetic_order": "antiferromagnetic"}, "notes_on_the_results": {"notes": ["In the calculated order, spins are parallel out to 5.93 Å, and opposed in all of the Pu–Pu pairs at 7.47 Å and in all at 9.54 Å. The real crystal's pattern can be another.", "It isn't an altermagnet, since a translation takes one spin's atoms to the other's, which makes the two spins' bands the same at every k-point. None of the orders that were searched is one.", "The remaining notes are on the crystal's structure and ground state.", "The ground state's Fermi level lies about 0.4 eV above a gap of about 0.4 eV, with 2 electrons between them for every 30 atoms.", "The crystal comes out as a metal with its U, which suits insulators: a U favours moments, and an order of charges or orbitals that would open a gap can be missed."]}}